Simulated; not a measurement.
{"formula": "NiCu7", "space_group": "Fm-3m", "property": "optical response and colour of a metal", "method": {"name": "r²SCAN", "program": "dft", "known_error": "In our tests on 21 metals, its reflectance near 633 nm missed the measured one by 4 percentage points in the median, but by 19 to 28 in copper, TiN and AuAl₂, and in an earlier test by 38 in VN."}, "notes": ["The spectrum is that of independent particles, without local fields or spin–orbit coupling. The free electrons' damping isn't calculated, but taken as 0.1 eV. The transitions between bands are smeared by 0.1 eV, and their lifetimes, which would smooth peaks and dips, are left out.", "A reflectance is a flat surface's at normal incidence, and the colour is that of its mirror reflection in daylight. They and ε are means over polarisations. The film is free-standing and has that mean ε, and the sunlight is AM1.5G. The sphere is far smaller than the wavelength, and a value for a range is a mean over photon energy.", "r²SCAN puts the filled d bands of Cu too high, so any transitions from them begin too low, in a true metal by some tenths of an eV.", "The lowest plasmon is taken as the first energy at which ε₁ rises through zero with an ε₂ under 2, or under 5 if that zero is sharp. The strongest peak of energy loss can lie far higher. Over 8 eV ε₁ often grazes zero, so the plasmon can be many eV wide, and another zero could have counted. Its energy hasn't been tested against measurement."], "values": {"unscreened_plasma_energy_of_free_electrons_eV": 6.3, "lowest_plasmon_eV": 10.63, "interband_onset_eV": null, "reflectance_percent": {"450 nm": 60, "550 nm": 69, "633 nm": 72, "650 nm": 72}, "permittivity_at_633_nm": {"ε1": -14, "ε2": 15}, "interband_ε2": {"0.5 eV": 166, "0.75 eV": 63, "1 eV": 33, "1.25 eV": 25, "1.5 eV": 17, "2 eV": 14, "3 eV": 7.9, "5 eV": 5.8}, "plasmonic_quality_−ε1/ε2_at_633_nm": 0.97, "colour_CIELAB": {"L*": 86, "a*": 0, "b*": 7, "C*": 7}, "sunlight_absorbed_by_an_opaque_piece_percent": 25, "daylight_through_a_10_nm_film_percent": 30, "absorption_of_a_small_sphere_in_water_um2_per_um3": {"400 to 700 nm": 22, "700 to 1350 nm": 3.1}, "mean_interband_ε2_from_800_to_2500_nm": 52}, "structure": {"cell": {"a": 7.119}, "sites": [["Ni", "4a", 0, 0, 0], ["Cu", "4b", 0.5, 0.5, 0.5], ["Cu", "24d", 0, 0.25, 0.25]], "relaxed_in": "r²SCAN", "starting_structure": "a calculated one from the Alexandria database"}, "ground_state": {"method": "r²SCAN", "program": "dft", "energy_above_hull_meV_per_atom": 6, "magnetic_order": "none"}, "notes_on_the_results": {"notes": ["The mean ε₁ first rises through zero at 4.65 eV, but with an ε₂ of 4.4 that is too damped to count as a plasmon. With such a loss a zero counts only if its width is under a fifth of its energy, and this one's width is 1.82 eV. The lowest zero that is sharp, or has little loss, is the plasmon at 10.63 eV.", "Up to 8 eV, the mean ε₂ of the transitions between bands has local peaks of 172 at 0.5 eV and 8.3 at 5.4 eV. It is already over 1 at 0.3 eV, the lowest energy that is looked at, so no onset is given. A clear window, in which it stays under 1 just above the plasmon, is looked for only where the plasmon lies under 5 eV.", "Between 0.5 and 5 eV, a small sphere of it in water absorbs with its most prominent peak at 4.32 eV, where its cross-section for each volume is 89 μm² per μm³ and ε is −1.8 + 4.5i. The sphere's plasmon needs ε₁ near −3.5 and a small ε₂."]}, "run_times": {"this_property": ["r²SCAN single point with independent-particle optics (8 atoms, 9×9×9 k-mesh, 36 empty bands): 4.2 min on 4 vCPUs (AMD EPYC)."]}}